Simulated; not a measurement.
{"formula": "MnFe3Si8", "space_group": "P4/mmm", "property": "surface energy and work function", "of": {"face": "(1 0 4)", "termination": "4 Si, with MnFe3 at 0.55 Å beneath it as cut"}, "method": {"name": "r²SCAN on a slab", "program": "dft", "known_error": "In our r²SCAN tests on four faces of Fe and Ni, work functions were 0.25 to 1.0 eV too low, and Fe's mean surface energy matched measurement; other magnets' are untested."}, "notes": ["The slab was started in the crystal's magnetic order, and no other was tried at the face.", "The surface stress is rough: in our test on one face of a metal, it went from 0.8 to 1.9 N/m with the mesh and the thickness.", "The moments are sizes, for each element's outermost atoms, however deep those lie. Each is within a sphere whose radius is about 0.4 of its atom's shortest bond, so a change in that bond at the face changes the value by that alone.", "The cut breaks 19.3 Fe–Si (2.35 to 2.36 Å), 17.7 Si–Si (2.70 to 2.75 Å), 6.4 Mn–Si (2.36 Å), 4.8 Fe–Fe (2.70 Å) and 1.6 Mn–Mn (2.70 Å) bonds per nm², besides 1.6 Si–Si (2.78 Å) contacts, for the two new faces together.", "The slab is bare and stoichiometric. A learned potential (PET-OMat) chose its cut and starting positions, from which r²SCAN relaxed it. A reconstruction may have been missed, and no other thickness was tried.", "The remaining notes are on the crystal's structure and ground state.", "r²SCAN puts the magnetic metals Cr, Fe and Co too low in energy beside many of their compounds, so one that has been made can seem unstable, most of all where that element is among its competing phases.", "r²SCAN can give a metal moments that are too large, or that the real one lacks, and can choose the wrong order."], "caution": "The crystal's structure or ground state is in some doubt; see the notes after the results.", "values": {"surface_energy_J_per_m2": 1.64, "work_function_eV": 4.49, "tensile_surface_stress_averaged_over_directions_N_per_m": 0.1, "outer_atoms_move_out_from_slab_middle_A": {"Si": -0.11}, "moment_within_spheres_of_topmost_atoms_μB": {"Mn": 2.9}, "their_moment_within_spheres_in_the_crystal_μB": {"Mn": 0.72}}, "structure": {"cell": {"a": 2.699, "c": 20.408}, "sites": [["Mn", "1a", 0, 0, 0], ["Fe", "1b", 0, 0, 0.5], ["Fe", "2g", 0, 0, 0.2508], ["Si", "2h", 0.5, 0.5, 0.0681], ["Si", "2h", 0.5, 0.5, 0.1831], ["Si", "2h", 0.5, 0.5, 0.318], ["Si", "2h", 0.5, 0.5, 0.4326]], "relaxed_in": "r²SCAN", "starting_structure": "a calculated one from the Materials Project", "slab": {"atoms": 60, "thickness_A": 11.9, "surface_cell": {"a": 2.7, "b": 23.09, "gamma": 90.0}}}, "ground_state": {"method": "r²SCAN", "program": "dft", "energy_above_hull_meV_per_atom": 67, "magnetic_order": "ferromagnetic", "kind_of_order_is_decided_in_this_method": false}, "notes_on_the_results": {"notes": ["The remaining notes are on the crystal's structure and ground state.", "The magnetic order is undecided, since the lowest states are too close to rank with confidence."]}, "run_times": {"this_property": ["The learned potential PET-OMat, first guess at the structure, which DFT may not use (12 atoms): 8 s on 4 vCPUs (AMD EPYC).", "The learned potential PET-OMat, screening and relaxations of candidate slabs, 4 runs: from 50 s (at most 96 atoms, 1 face) to 4.6 min (at most 96 atoms, 13 faces) on 16 vCPUs (AMD EPYC), summing to 7.8 min.", "r²SCAN relaxation in a fixed cell, 5 runs (spin-polarised, cell with vacuum): from 48 s (12 atoms, 196 k-points, 5 steps) to 13 min (60 atoms, 28 k-points, 11 steps) on 16 vCPUs (Intel Xeon), summing to 26 min.", "r²SCAN single point, 9 runs (spin-polarised): from 18 s to 4.7 min (both of those: 12 atoms, 1,764 k-points) on 16 vCPUs, summing to 23 min.", "Together these used 15 vCPU-hours.", "These runs were for 5 cuts of its faces together."]}}